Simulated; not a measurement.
{"material": "amorphous SiO₂/largely crystalline HfO₂ with an oxide layer of 75% Sn and 25% Li", "family": "dipole layers between amorphous silica and largely crystalline hafnia", "design": {"dopant": "Sn", "codopant": "Li", "share": 25}, "added_cations_1e14_per_cm2": {"Li": 1.81, "Sn": 5.44}, "method": "Learned potentials made this structure. NEP89 quenched the two films, and PET-MAD relaxed them, and then, with every mass set to 25 u, melted the middle of the stack at 5000 K, held it at 3200 K for 4.5 ps, cooled it to 1400 K in 9 ps and then to 100 K, and relaxed it. r²SCAN at 500 eV (PAW, Γ point, dipole correction) then relaxed it for up to 12 steps, towards 0.12 eV/Å. Atoms tagged 0 stayed where the potentials put them, and those tagged 2 moved as one body. The undoped stacks' and crystalline oxides' values were calculated beforehand in the DFT code, with the same PAW files. A threshold shift is the vacuum step of a blank, which is the same stack with a layer of HfO₂, less this stack's.", "check_against_measurements": "This method missed its check: for six elements, differences between mean shifts were 0.32 V off, where 0.25 was allowed and predicting no change gives 0.44. That supports a large change's direction, and not its size. The other quantities are unchecked. No measured shift was compared for Li. No measured shift was compared for Sn.", "limits": "There is no silicon channel, gate metal or fixed charge, and the layer was put at the interface by hand. The potentials have no explicit long-range electrostatics. PET-MAD's energies favour large dipoles more than r²SCAN's do, so it probably exaggerates differences between layers. The slab's free faces can set its gap. The melt's height is fixed by an assumed volume for each oxide, which the added thickness mostly repeats.", "note": "This is one small glass. Its step scatters from glass to glass by 0.6 to 1.2 V, depending on the layer, so only the mean of many is a prediction. A state's shares are as the DFT code divides it among the atoms, and another division would give other shares.", "zero_of_the_shifts": "The blank only adds HfO₂ to HfO₂, which should shift nothing, yet its vacuum step lies 0.26 ± 0.05 V from that of the stack with no layer, for an unknown cause. So the zero of these shifts is unsure by about that much, and those from the blank were mostly more negative than the measured ones.", "threshold_shift_of_all_cells_V": {"mean": -0.307, "standard_error": 0.076, "cells": 122, "mean_from_the_stack_with_no_layer": -0.059}, "r2SCAN": {"vacuum_step_hafnia_less_silica_eV": -1.212, "slab_gap_eV": 3.418, "highest_filled_state_shares": {"O": 0.96, "Si": 0.0, "Hf": 0.04, "Sn": 0.0, "Li": 0.0}, "lowest_empty_state_shares": {"O": 0.59, "Si": 0.02, "Hf": 0.05, "Sn": 0.32, "Li": 0.02}, "threshold_shift_V": -0.377, "largest_force_left_eV_per_angstrom": 0.109, "dopants": {"Li": {"effective_coordination_number": 2.76, "oxygen_bond_angstrom": 1.96, "share_of_its_oxygens_on_Si": 0.6, "share_of_its_oxygens_on_Hf": 0.2}, "Sn": {"effective_coordination_number": 5.08, "oxygen_bond_angstrom": 2.033, "share_of_its_oxygens_on_Si": 0.42, "share_of_its_oxygens_on_Hf": 0.62}}, "Si_O_Si_bridges": 41, "oxygens_on_one_Si": 14, "O_O_bonds": 0}, "structure_from_the_learned_potentials": {"cell_angstrom": [10.5, 10.5, 29.0], "elements": "O Si O O Si O O O O O O O Si Si O O Si Si O O Si O O O O O O Si Si O Si Si O Si Si Si O Si O O O Si Si O O O O O Si Si O O Si Si O O O O O O Si O O O O Si O O O O Si O O O O Hf O O Hf O O O O O O O Hf O O O O O O Hf O O O O Hf O O O Hf Hf O O Hf Hf O O O O O O O O Hf O Hf O Hf Hf O Hf O Hf O Hf O Hf Hf O Hf O O Hf O Hf Hf O O Hf O Hf O O O Sn O O Sn Sn O O Sn O O O O Sn O Li Sn Li O", "tags": "111010100010011100000100100111111011000101011111000100100001010010110010122222112211112221212122112212111122211111121222122221212111212122211211111111111111111111111", "positions_angstrom": [[1.915, 5.585, 9.864], [1.794, 6.62, 11.128], [0.122, 1.348, 10.112], [10.174, 3.996, 5.265], [5.257, 10.484, 11.094], [6.128, 1.006, 5.742], [4.314, 4.836, 10.405], [4.032, 7.667, 8.366], [0.287, 7.834, 7.58], [8.171, 8.088, 7.93], [4.753, 0.472, 12.555], [9.475, 1.37, 5.656], [5.433, 10.312, 6.637], [2.984, 4.415, 9.528], [9.655, 9.182, 9.888], [5.011, 9.781, 14.946], [9.619, 8.668, 8.33], [2.504, 10.096, 6.898], [2.319, 4.42, 5.643], [2.261, 8.677, 6.096], [0.765, 8.012, 6.036], [7.009, 7.033, 9.987], [1.303, 0.606, 6.525], [10.314, 9.224, 5.425], [10.293, 0.087, 16.9], [5.412, 8.695, 6.319], [7.575, 3.194, 5.566], [4.476, 5.687, 11.797], [5.491, 0.487, 13.982], [5.35, 7.064, 11.81], [6.7, 7.811, 11.355], [9.357, 0.307, 10.281], [10.179, 3.979, 9.829], [4.936, 7.294, 7.062], [5.834, 4.75, 14.325], [0.652, 2.838, 10.512], [6.409, 2.52, 7.869], [6.594, 1.3, 8.93], [6.242, 6.45, 7.509], [2.189, 3.043, 9.953], [8.523, 5.543, 8.488], [0.152, 9.417, 15.733], [10.264, 0.127, 6.31], [8.093, 1.019, 9.486], [0.632, 3.133, 12.103], [10.339, 7.951, 16.34], [7.151, 3.843, 14.167], [8.66, 2.133, 18.593], [9.132, 2.937, 5.973], [0.816, 5.0, 5.897], [6.099, 10.469, 8.12], [2.207, 8.012, 10.384], [6.217, 2.586, 6.244], [9.75, 4.507, 8.362], [2.983, 6.181, 12.218], [9.269, 3.171, 7.577], [0.504, 5.069, 7.495], [4.152, 6.164, 6.185], [0.719, 6.55, 5.332], [4.206, 9.559, 10.351], [3.755, 4.588, 6.416], [8.05, 7.722, 12.234], [2.544, 9.824, 8.49], [3.454, 4.271, 7.98], [0.516, 6.657, 12.022], [7.463, 6.754, 8.502], [5.643, 1.319, 10.253], [9.066, 0.233, 11.852], [3.888, 0.28, 6.496], [4.923, 3.544, 5.917], [3.254, 8.702, 9.393], [9.679, 10.195, 7.772], [9.945, 8.768, 19.106], [2.777, 2.362, 21.715], [0.051, 2.353, 21.91], [4.181, 7.603, 22.206], [2.809, 0.605, 23.666], [8.061, 0.605, 23.667], [3.447, 9.187, 16.444], [5.113, 2.439, 18.444], [0.045, 5.85, 21.914], [8.055, 4.104, 23.681], [2.859, 3.18, 17.341], [4.161, 4.3, 20.141], [7.457, 0.538, 16.562], [5.435, 1.857, 14.846], [9.428, 4.1, 22.206], [2.805, 4.102, 23.676], [0.37, 0.598, 23.725], [9.472, 4.069, 20.049], [2.768, 5.848, 21.718], [3.641, 0.792, 16.736], [8.018, 5.848, 21.72], [5.864, 5.75, 19.614], [8.028, 2.364, 21.72], [0.051, 9.348, 21.907], [4.373, 0.978, 20.191], [7.064, 0.216, 19.515], [1.518, 2.353, 23.298], [8.057, 7.601, 23.671], [2.449, 5.914, 17.575], [5.616, 7.608, 23.735], [3.237, 2.534, 19.395], [2.624, 5.915, 19.62], [10.143, 9.659, 14.244], [6.787, 3.929, 19.738], [4.181, 4.104, 22.205], [6.77, 2.356, 23.302], [5.297, 9.353, 21.914], [1.925, 2.044, 14.941], [2.455, 9.134, 18.189], [9.47, 2.149, 14.725], [1.736, 1.175, 18.939], [3.109, 7.423, 15.392], [6.014, 6.228, 14.976], [0.366, 7.601, 23.73], [1.321, 9.33, 19.735], [5.621, 0.604, 23.728], [9.433, 7.599, 22.203], [5.614, 4.104, 23.734], [8.671, 0.026, 18.419], [4.187, 0.606, 22.202], [2.806, 7.601, 23.673], [6.765, 5.853, 23.306], [5.302, 2.357, 21.913], [6.287, 1.9, 19.968], [5.294, 5.856, 21.919], [6.697, 9.181, 16.11], [2.775, 9.352, 21.717], [9.299, 7.312, 17.912], [8.227, 4.143, 18.301], [9.866, 5.338, 17.519], [1.517, 9.348, 23.298], [4.292, 7.072, 20.001], [8.027, 9.351, 21.718], [0.041, 2.483, 19.497], [0.363, 4.1, 23.732], [9.438, 0.6, 22.2], [6.768, 9.353, 23.3], [10.002, 0.568, 20.072], [7.006, 3.354, 16.808], [1.514, 5.848, 23.302], [7.907, 8.709, 17.642], [4.658, 2.653, 16.556], [0.303, 2.806, 17.38], [5.109, 5.356, 17.891], [1.725, 9.846, 15.622], [1.606, 1.262, 16.749], [6.505, 9.439, 11.314], [1.644, 3.939, 19.578], [7.607, 2.188, 15.247], [0.535, 3.037, 14.035], [7.749, 8.438, 14.75], [5.155, 8.146, 17.013], [1.189, 4.551, 16.917], [5.132, 4.706, 12.861], [1.392, 7.391, 20.033], [7.685, 6.174, 18.698], [0.987, 4.78, 14.931], [4.462, 6.286, 16.287], [4.536, 4.317, 15.357], [9.312, 6.397, 12.028], [8.495, 9.469, 13.225], [1.844, 6.466, 13.986], [7.137, 0.457, 13.832]]}, "structure_after_r2SCAN": {"cell_angstrom": [10.5, 10.5, 29.0], "elements": "O Si O O Si O O O O O O O Si Si O O Si Si O O Si O O O O O O Si Si O Si Si O Si Si Si O Si O O O Si Si O O O O O Si Si O O Si Si O O O O O O Si O O O O Si O O O O Si O O O O Hf O O Hf O O O O O O O Hf O O O O O O Hf O O O O Hf O O O Hf Hf O O Hf Hf O O O O O O O O Hf O Hf O Hf Hf O Hf O Hf O Hf O Hf Hf O Hf O O Hf O Hf Hf O O Hf O Hf O O O Sn O O Sn Sn O O Sn O O O O Sn O Li Sn Li O", "tags": "111010100010011100000100100111111011000101011111000100100001010010110010122222112211112221212122112212111122211111121222122221212111212122211211111111111111111111111", "positions_angstrom": [[1.927, 5.578, 9.876], [1.817, 6.604, 11.149], [0.121, 1.33, 10.104], [10.174, 3.996, 5.265], [5.262, 10.447, 11.098], [6.128, 1.006, 5.742], [4.324, 4.801, 10.411], [4.032, 7.667, 8.366], [0.287, 7.834, 7.58], [8.171, 8.088, 7.93], [4.726, 0.395, 12.562], [9.475, 1.37, 5.656], [5.433, 10.312, 6.637], [2.988, 4.405, 9.53], [9.66, 9.176, 9.887], [5.009, 9.556, 14.906], [9.619, 8.668, 8.33], [2.504, 10.096, 6.898], [2.319, 4.42, 5.643], [2.261, 8.677, 6.096], [0.765, 8.012, 6.036], [6.936, 7.028, 9.956], [1.303, 0.606, 6.525], [10.314, 9.224, 5.425], [10.309, -0.212, 16.885], [5.412, 8.695, 6.319], [7.575, 3.194, 5.566], [4.496, 5.629, 11.816], [5.464, 0.305, 13.986], [5.388, 6.994, 11.862], [6.705, 7.761, 11.353], [9.355, 0.296, 10.282], [10.181, 3.969, 9.829], [4.936, 7.294, 7.062], [5.832, 4.566, 14.336], [0.65, 2.817, 10.502], [6.409, 2.52, 7.869], [6.594, 1.3, 8.93], [6.242, 6.45, 7.509], [2.187, 3.034, 9.95], [8.523, 5.543, 8.488], [0.154, 9.154, 15.681], [10.264, 0.127, 6.31], [8.091, 1.008, 9.49], [0.619, 3.08, 12.104], [10.32, 7.675, 16.239], [7.102, 3.602, 14.169], [8.685, 1.765, 18.638], [9.132, 2.937, 5.973], [0.816, 5.0, 5.897], [6.099, 10.469, 8.12], [2.22, 7.998, 10.4], [6.217, 2.586, 6.244], [9.75, 4.507, 8.362], [3.008, 6.14, 12.227], [9.269, 3.171, 7.577], [0.504, 5.069, 7.495], [4.152, 6.164, 6.185], [0.719, 6.55, 5.332], [4.228, 9.529, 10.331], [3.755, 4.588, 6.416], [8.099, 7.657, 12.151], [2.544, 9.824, 8.49], [3.454, 4.271, 7.98], [0.546, 6.627, 12.058], [7.463, 6.754, 8.502], [5.653, 1.287, 10.267], [9.067, 0.204, 11.858], [3.888, 0.28, 6.496], [4.923, 3.544, 5.917], [3.246, 8.692, 9.39], [9.679, 10.195, 7.772], [9.969, 8.369, 19.048], [2.872, 1.956, 21.716], [0.146, 1.948, 21.91], [4.276, 7.197, 22.206], [2.904, 0.199, 23.667], [8.156, 0.2, 23.667], [3.449, 8.937, 16.441], [5.174, 2.07, 18.432], [0.14, 5.444, 21.915], [8.15, 3.698, 23.681], [2.879, 2.909, 17.366], [4.239, 3.903, 20.142], [7.461, 0.259, 16.542], [5.401, 1.634, 14.905], [9.523, 3.694, 22.206], [2.9, 3.696, 23.676], [0.465, 0.193, 23.725], [9.558, 3.701, 20.058], [2.863, 5.442, 21.719], [3.619, 0.542, 16.74], [8.113, 5.442, 21.72], [5.894, 5.364, 19.589], [8.123, 1.958, 21.72], [0.146, 8.942, 21.907], [4.458, 0.602, 20.189], [7.103, -0.178, 19.53], [1.614, 1.947, 23.298], [8.153, 7.195, 23.671], [2.442, 5.617, 17.604], [5.711, 7.202, 23.736], [3.301, 2.139, 19.408], [2.653, 5.519, 19.646], [10.149, 9.496, 14.208], [6.857, 3.573, 19.729], [4.276, 3.698, 22.205], [6.865, 1.95, 23.303], [5.392, 8.947, 21.914], [1.889, 1.781, 14.942], [2.434, 8.801, 18.161], [9.46, 1.957, 14.721], [1.773, 0.832, 18.943], [3.114, 7.154, 15.406], [6.05, 6.014, 15.042], [0.461, 7.196, 23.731], [1.331, 8.937, 19.734], [5.716, 0.198, 23.728], [9.528, 7.193, 22.203], [5.709, 3.698, 23.734], [8.684, -0.328, 18.411], [4.282, 0.2, 22.202], [2.901, 7.195, 23.673], [6.86, 5.448, 23.306], [5.397, 1.951, 21.913], [6.367, 1.538, 19.949], [5.389, 5.45, 21.92], [6.698, 8.924, 16.061], [2.87, 8.946, 21.718], [9.296, 6.987, 17.812], [8.316, 3.81, 18.322], [9.917, 5.028, 17.518], [1.612, 8.943, 23.298], [4.339, 6.677, 20.009], [8.122, 8.946, 21.718], [0.095, 2.096, 19.523], [0.458, 3.694, 23.732], [9.533, 0.195, 22.2], [6.863, 8.947, 23.3], [10.064, 0.154, 20.059], [7.083, 3.091, 16.824], [1.609, 5.442, 23.302], [7.915, 8.391, 17.561], [4.677, 2.466, 16.59], [0.324, 2.501, 17.412], [5.082, 4.985, 17.872], [1.734, 9.556, 15.58], [1.604, 0.964, 16.739], [6.503, 9.39, 11.344], [1.711, 3.548, 19.638], [7.596, 1.952, 15.238], [0.536, 2.804, 14.013], [7.748, 8.281, 14.653], [5.15, 7.905, 17.014], [1.219, 4.241, 16.918], [5.138, 4.624, 12.869], [1.436, 7.014, 20.058], [7.696, 5.824, 18.653], [1.005, 4.518, 14.946], [4.465, 6.044, 16.326], [4.536, 4.107, 15.345], [9.351, 6.3, 12.156], [8.502, 9.386, 13.183], [1.873, 6.294, 14.019], [7.112, 0.328, 13.809]]}, "run_times": ["melt and quench of 2 cells with the learned potential PET-MAD, 64 runs (165 atoms): 2,043 to 7,352 s each on 4 vCPUs (AMD EPYC, Intel Xeon).", "r²SCAN relaxation, 126 runs (165 atoms): 115 to 735 s each on 16 vCPUs (AMD EPYC, Intel Xeon).", "HSE06 single point, 3 runs (165 atoms): 440 to 572 s each on 16 vCPUs (AMD EPYC)."]}